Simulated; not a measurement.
{"material": "amorphous Nd₀.₈B₀.₂O₁.₂₉N₀.₁₄ on Ge", "family": "amorphous insulators on silicon, germanium and other cubic channels", "design": {"channel": "Ge", "host": "Nd", "guest": "B", "share": 0.2, "nitrogen": 0.1}, "what": "one cell of amorphous Nd₀.₈B₀.₂O₁.₂₉N₀.₁₄", "formula": "Nd32B8N6O51", "method": "Quenched from the melt with the learned potential PET-MAD, which also gave the vibrations, and relaxed with its cell in r²SCAN (our DFT code). The gap with vibrations is from one snapshot, so its difference from the gap at rest is noisy. A gap is at Γ. It passes over one filled level for every 20 anions, and up to as many empty ones that are spread over fewer than ten atoms. The optical permittivity is from r²SCAN in VASP.", "check_against_measurements": {"summary": "This method failed its check, against internal photoemission from one group on 12 channels and photoemission from seven groups on silicon. Between channels, a change in the insulator's conduction edge over the channel's valence edge was 0.68 eV off (root mean square), where 0.5 was allowed and predicting no change gives 0.70. A change of insulator was 0.69 eV off for electrons, against 0.64, and 0.87 for holes, against 0.92. Without silica, both were about twice as far off as predicting no change. Against internal photoemission, the conduction edges of insulators other than silica lay 0.5 eV too low on silicon, on average, and 0.5 eV too high on germanium. Barriers for holes were 0.7 eV too high on average, and Al₂O₃'s and HfO₂'s on silicon 0.9 to 2.3 eV too high. Nine of the alloy channels weren't compared, SiGe among them. The channel's gap, which the barrier for electrons subtracts, is unchecked, as are the density, the permittivity and the bonds.", "properties": {}}, "known_limit": "Where our DFT code holds a lanthanide's 4f shell in the core, it uses pslibrary's PAW files with an added f projector. That projector was set by agreement with VASP, so a repeat in VASP isn't wholly independent.", "caveats": ["The learned potential treated Nd as La. DFT has Nd with its 4f shell in the core, so the edges leave out any 4f levels.", "By our own rule, a cell is partly crystallised if its cations' strongest Bragg peak is over half a perfect crystal's. Glassy ones have 0.15 to 0.4 of it, and some lie between.", "The hybrid's gaps of these glasses can miss those of real films by about 2 eV either way. Silica's is 9.9 eV against a measured 8.9 (Afanas'ev and Stesmans, 2000)."], "quench_ps": 13.8, "partly_crystallised": false, "density_g_cm3": 6.275, "optical_permittivity_zz": 4.112, "gap_ev": {"r2scan": 3.373, "hse06": 4.183, "dielectric_dependent_pbe0": 4.862, "dielectric_dependent_pbe0_with_vibrations": 4.704}, "cations": {"B": {"anions_around": 2.875, "median_bond_angstrom": 1.391}, "Nd": {"anions_around": 6.844, "median_bond_angstrom": 2.451}}, "largest_force_left_ev_angstrom": 0.053, "structure_from_learned_potential": {"lattice_angstrom": [[11.642, 0.0, 0.0], [0.0, 11.642, 0.0], [0.0, 0.0, 11.642]], "sites_fractional": [["O", 0.2341, 0.8075, 0.5889], ["Nd", 0.0866, 0.7478, 0.0132], ["N", 0.605, 0.9708, 0.3733], ["O", 0.6896, 0.5839, 0.2734], ["Nd", 0.8592, 0.3914, 0.9293], ["Nd", 0.2621, 0.6402, 0.7229], ["N", 0.8932, 0.6545, 0.4351], ["Nd", 0.0325, 0.5344, 0.2731], ["O", 0.8886, 0.4414, 0.41], ["O", 0.1689, 0.1071, 0.2443], ["Nd", 0.3814, 0.7554, 0.9867], ["O", 0.9663, 0.7404, 0.1861], ["Nd", 0.3345, 0.3346, 0.5957], ["O", 0.3394, 0.558, 0.9114], ["O", 0.3028, 0.5549, 0.5311], ["B", 0.5526, 0.9848, 0.9772], ["Nd", 0.7447, 0.6201, 0.1011], ["Nd", 0.3255, 0.0185, 0.1682], ["O", 0.9463, 0.2028, 0.575], ["Nd", 0.2897, 0.0153, 0.5518], ["O", 0.2433, 0.8523, 0.0915], ["O", 0.9412, 0.0371, 0.7721], ["Nd", 0.5139, 0.4709, 0.8817], ["B", 0.8457, 0.5459, 0.4541], ["N", 0.6453, 0.0233, 0.0334], ["O", 0.9539, 0.8081, 0.8768], ["O", 0.8131, 0.2453, 0.0622], ["O", 0.8888, 0.4924, 0.1181], ["O", 0.6939, 0.001, 0.7313], ["Nd", 0.8142, 0.3461, 0.6006], ["Nd", 0.0167, 0.8155, 0.4336], ["O", 0.6712, 0.2177, 0.2717], ["B", 0.8916, 0.8293, 0.161], ["N", 0.2371, 0.3183, 0.7773], ["N", 0.4583, 0.9504, 0.9188], ["O", 0.9256, 0.9297, 0.1071], ["O", 0.3267, 0.4484, 0.1507], ["O", 0.3679, 0.644, 0.1879], ["O", 0.7528, 0.53, 0.534], ["Nd", 0.5911, 0.2306, 0.0798], ["Nd", 0.5505, 0.5643, 0.577], ["Nd", 0.1971, 0.4027, 0.9628], ["B", 0.2897, 0.5622, 0.1536], ["O", 0.614, 0.4406, 0.0775], ["O", 0.9129, 0.152, 0.2719], ["O", 0.0241, 0.2839, 0.9311], ["Nd", 0.83, 0.0239, 0.5825], ["O", 0.7605, 0.2961, 0.7846], ["Nd", 0.3417, 0.7546, 0.4077], ["Nd", 0.0574, 0.2085, 0.7487], ["O", 0.4969, 0.2645, 0.9053], ["O", 0.4576, 0.372, 0.4048], ["O", 0.7748, 0.8126, 0.1827], ["O", 0.4246, 0.1487, 0.6443], ["O", 0.7065, 0.777, 0.8318], ["O", 0.0531, 0.63, 0.7045], ["O", 0.2534, 0.2001, 0.4655], ["Nd", 0.6001, 0.1891, 0.7381], ["B", 0.4928, 0.9394, 0.4117], ["O", 0.5087, 0.6547, 0.4038], ["O", 0.1939, 0.0572, 0.7405], ["O", 0.1805, 0.4359, 0.4136], ["B", 0.0206, 0.5418, 0.7763], ["O", 0.4747, 0.8892, 0.5252], ["O", 0.6885, 0.1954, 0.5529], ["Nd", 0.0356, 0.1611, 0.0985], ["O", 0.1703, 0.6381, 0.3952], ["B", 0.2166, 0.5408, 0.4496], ["Nd", 0.8148, 0.9494, 0.8988], ["O", 0.0555, 0.5395, 0.8895], ["Nd", 0.8417, 0.6797, 0.6784], ["O", 0.4353, 0.1922, 0.2132], ["O", 0.5822, 0.6749, 0.9612], ["O", 0.94, 0.4633, 0.7361], ["Nd", 0.7586, 0.0216, 0.2407], ["O", 0.7146, 0.5729, 0.8456], ["Nd", 0.0564, 0.162, 0.41], ["O", 0.0873, 0.9959, 0.5048], ["Nd", 0.8285, 0.3323, 0.2395], ["O", 0.1781, 0.5848, 0.1218], ["O", 0.4664, 0.6689, 0.7241], ["O", 0.5173, 0.3998, 0.6856], ["O", 0.854, 0.9219, 0.3965], ["Nd", 0.2699, 0.2942, 0.275], ["Nd", 0.5367, 0.1776, 0.4055], ["Nd", 0.0844, 0.8858, 0.7338], ["Nd", 0.5502, 0.8565, 0.7081], ["O", 0.9273, 0.8421, 0.6143], ["B", 0.665, 0.6766, 0.8764], ["O", 0.2336, 0.1921, 0.0267], ["O", 0.0669, 0.3332, 0.2117], ["O", 0.6708, 0.7438, 0.5919], ["Nd", 0.3306, 0.1437, 0.86], ["Nd", 0.5102, 0.5002, 0.2617], ["O", 0.2219, 0.7781, 0.859], ["Nd", 0.7007, 0.7614, 0.3913], ["N", 0.3821, 0.9542, 0.3539]]}, "structure_after_r2scan": {"lattice_angstrom": [[11.628, 0.005, 0.066], [0.005, 11.49, -0.145], [0.066, -0.145, 11.098]], "sites_fractional": [["O", 0.1948, 0.8261, 0.543], ["Nd", 0.0943, 0.7263, 0.0124], ["N", 0.6022, 0.9634, 0.38], ["O", 0.6966, 0.5809, 0.2722], ["Nd", 0.8621, 0.3772, 0.9387], ["Nd", 0.2579, 0.6083, 0.7397], ["N", 0.8994, 0.6547, 0.4293], ["Nd", 0.036, 0.5258, 0.2776], ["O", 0.8917, 0.4374, 0.4136], ["O", 0.1557, 0.1012, 0.2529], ["Nd", 0.3888, 0.7506, 0.9689], ["O", 0.9915, 0.7756, 0.1954], ["Nd", 0.3413, 0.3349, 0.5889], ["O", 0.3464, 0.5456, 0.9122], ["O", 0.3056, 0.5508, 0.5369], ["B", 0.5574, 0.9807, 0.9799], ["Nd", 0.7506, 0.6263, 0.0962], ["Nd", 0.3065, 0.0092, 0.1645], ["O", 0.9451, 0.2338, 0.597], ["Nd", 0.2737, 0.0171, 0.536], ["O", 0.2471, 0.8351, 0.0872], ["O", 0.9552, 0.0316, 0.7922], ["Nd", 0.526, 0.4551, 0.8848], ["B", 0.8472, 0.5485, 0.4529], ["N", 0.6515, 0.0179, 0.0369], ["O", 0.9475, 0.7849, 0.8834], ["O", 0.8212, 0.2294, 0.069], ["O", 0.8966, 0.4992, 0.1115], ["O", 0.7055, 0.0093, 0.736], ["Nd", 0.7998, 0.3611, 0.6142], ["Nd", 0.0175, 0.8219, 0.4289], ["O", 0.6634, 0.2197, 0.2752], ["B", 0.9048, 0.8486, 0.1612], ["N", 0.2428, 0.3098, 0.7733], ["N", 0.4614, 0.9521, 0.9182], ["O", 0.9234, 0.9567, 0.1095], ["O", 0.3377, 0.4407, 0.1426], ["O", 0.373, 0.6398, 0.1844], ["O", 0.7498, 0.5385, 0.5315], ["Nd", 0.5914, 0.2178, 0.0786], ["Nd", 0.5503, 0.5867, 0.5949], ["Nd", 0.1978, 0.3899, 0.967], ["B", 0.2965, 0.5549, 0.1479], ["O", 0.6373, 0.4255, 0.0771], ["O", 0.904, 0.1723, 0.2949], ["O", 0.0268, 0.2778, 0.929], ["Nd", 0.8515, 0.0362, 0.5816], ["O", 0.7287, 0.3206, 0.802], ["Nd", 0.3387, 0.7478, 0.397], ["Nd", 0.0707, 0.1885, 0.7455], ["O", 0.4954, 0.2554, 0.9038], ["O", 0.4466, 0.3632, 0.3846], ["O", 0.7897, 0.8151, 0.1733], ["O", 0.433, 0.1422, 0.6299], ["O", 0.698, 0.782, 0.8444], ["O", 0.0551, 0.631, 0.6914], ["O", 0.262, 0.2, 0.4543], ["Nd", 0.6028, 0.1827, 0.732], ["B", 0.4871, 0.9305, 0.4114], ["O", 0.5117, 0.6532, 0.4061], ["O", 0.2082, 0.0358, 0.7415], ["O", 0.1731, 0.4225, 0.433], ["B", 0.0202, 0.5522, 0.775], ["O", 0.4558, 0.8809, 0.5267], ["O", 0.692, 0.2044, 0.5493], ["Nd", 0.0242, 0.1594, 0.1078], ["O", 0.1782, 0.623, 0.3872], ["B", 0.217, 0.5311, 0.4549], ["Nd", 0.8184, 0.9428, 0.9061], ["O", 0.0857, 0.54, 0.8774], ["Nd", 0.8406, 0.6859, 0.6826], ["O", 0.4359, 0.1706, 0.2015], ["O", 0.5831, 0.6603, 0.9715], ["O", 0.918, 0.4928, 0.758], ["Nd", 0.7597, 0.0312, 0.2477], ["O", 0.674, 0.5815, 0.7951], ["Nd", 0.0555, 0.2101, 0.4175], ["O", 0.0629, 0.0378, 0.5237], ["Nd", 0.8073, 0.3438, 0.2435], ["O", 0.1821, 0.5714, 0.1218], ["O", 0.45, 0.6996, 0.74], ["O", 0.5119, 0.4083, 0.6783], ["O", 0.85, 0.927, 0.3967], ["Nd", 0.28, 0.2843, 0.2621], ["Nd", 0.5267, 0.1661, 0.4063], ["Nd", 0.0867, 0.8739, 0.7331], ["Nd", 0.5526, 0.8754, 0.7051], ["O", 0.926, 0.8482, 0.6161], ["B", 0.6476, 0.6775, 0.8671], ["O", 0.2343, 0.1875, 0.0323], ["O", 0.0747, 0.3336, 0.2128], ["O", 0.6717, 0.7562, 0.5947], ["Nd", 0.3348, 0.1392, 0.8581], ["Nd", 0.5131, 0.5023, 0.2603], ["O", 0.2192, 0.7678, 0.852], ["Nd", 0.7062, 0.7648, 0.3919], ["N", 0.3817, 0.947, 0.3443]]}, "run_times": ["r²SCAN and HSE06 on the channel's crystal in our DFT code (8 atoms): 44 s on 16 vCPUs (Intel Xeon).", "melt, quench and vibrations of the glass with PET-MAD, 6 runs (97 atoms): 2,103 to 2,164 s each on 4 vCPUs (AMD EPYC).", "r²SCAN relaxation of the glass in our DFT code, 6 runs (97 atoms): 288 to 795 s each on 16 vCPUs (AMD EPYC).", "levels of the glass in our DFT code, once with HSE06 and twice with dielectric-dependent PBE0, 6 runs (97 atoms): 206 to 403 s each on 16 vCPUs (AMD EPYC, Intel Xeon).", "melt and quench of the insulator on the channel with PET-MAD, 10 runs (225 atoms): 506 to 1,384 s each on 16 vCPUs (AMD EPYC, Intel Xeon).", "r²SCAN relaxation of the stack in our DFT code, 10 runs (225 atoms): 424 to 738 s each on 16 vCPUs (AMD EPYC)."]}